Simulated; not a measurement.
{"subject": "a clean grain boundary", "material": "Al (fcc)", "boundary": "Σ33 (225)[1-10] symmetric tilt boundary", "method": "Plane-wave PAW DFT in our DFT code, at 0 K, without vibrations or spin–orbit coupling. The cell is a periodic bicrystal of 76 atoms, with two equivalent boundaries about 13 Å apart. r²SCAN relaxed its atoms (to 0.01 eV/Å, from a shaken start in place of the program's test for saddles) and its third vector, with the other two held at r²SCAN's bulk lattice. The boundary's energy is the bicrystal's excess over the perfect crystal, on the same k-points in the plane. The work of separation is the energy to part one boundary into two faces in the same repeat, so it has no plastic work and no larger reconstruction. The faces are as the cut leaves them, and may keep part of the boundary. r²SCAN relaxed the faces on a coarser mesh, and their energy is on the bicrystal's. The values in PBEsol and RPBE are single points on r²SCAN's structures, scaled evenly to each method's own bulk volume. The bicrystal's mesh has 102 k-points, a Gaussian smearing of 0.15 eV is extrapolated to none, and the smooth cutoff's middle is 450 eV in r²SCAN, 450 eV in PBEsol and 450 eV in RPBE. The search for lower electronic states was on for these energies.", "search": "Potentials only proposed the structures. 8,683 trials, many with annealing, varied the grains' slide and the boundary's number of atoms, in repeats of up to 2 coincidence cells. Most ran on the learned potential NEP89, and the learned potential PET-MAD ranked the best. The first two searches, which were independent, ended on the same energy. r²SCAN relaxed 4 candidates, and this is the lowest that ended soundly, or the simplest within 0.003 J/m² plus 0.7% of it. The cut is the weakest that the potential found among 60 flat and wavy ones, with the two weakest compared in r²SCAN.", "lab_check": "This sort missed its lab check, of clean boundaries in metals. The median of three of our higher-energy boundaries stood for a polycrystal. The energies were measured hot, and ours are at 0 K. Works of separation are unchecked.", "our_tests": "These are of samples from all our crystals. Of 62 boundaries searched again, about three times as long and from other seeds, 4 fell by 3 to 5% in energy and no other by over 1%. In 30, grains 1.7 times as thick changed the energy by 1.3% on average (at most 6.5%), and the excess volume by 0.03 Å (10% of its mean). Relaxing 13 again, with no symmetry and the program's own tolerances and test for saddles, left 12 within 0.5%, while one grain of the other transformed. On six, VASP's r²SCAN was within 3% of our DFT code's in the work of separation, and in the energy within 4%, or 0.003 J/m² for a twin of 0.02.", "doubts": ["Some of these results are doubtful; see the notes after them."], "geometry": {"relation": "The upper grain is the lower one turned by 180° about the boundary's normal.", "disorientation_deg": 59.0, "lower_grain's_directions": {"x": "[1-10]", "y": "[55-4]"}, "r²SCAN_lattice_constants_A": [3.995, 3.995, 3.995], "in_series": ["symmetric tilt about [1-10], at 59.0° (the tilt angle, which is 0° on (001))"]}, "boundary_energy_J_m2": {"r²SCAN": 0.452, "PBEsol": 0.362, "RPBE": 0.322}, "work_of_separation_J_m2": {"r²SCAN": 1.84, "PBEsol": 1.98, "RPBE": 1.51}, "agreement": "The methods agree on the sign of the boundary's energy, and span 29% of r²SCAN's value. The methods agree on the sign of the work of separation, and span 26% of r²SCAN's value.", "r²SCAN_plain_faces": {"about": "r²SCAN relaxed the perfect crystal's slab, 14 Å thick or more and in its smallest repeat, at the flat cut on this plane that the potential found weakest. Where the grains' planes differ, it's the mean of their two slabs. The work to those faces is the work of that cleaving less the boundary's energy.", "work_of_cleaving_the_perfect_crystal_J_m2": 2.2, "work_of_separation_to_those_faces_J_m2": 1.75}, "r²SCAN_form": {"about": "A bond joins atoms within 3.41 Å. An atom is disturbed if its nearest shells, of twelve or more atoms, lie, as a root mean square, over a tenth of the shortest bond from their places in either grain. A hole's radius is the distance from its middle to the nearest nucleus. Counts are for one boundary.", "excess_volume_A3_per_A2": 0.18, "repeat_in_coincidence_cells": 1, "repeat's_area_A2": 45.8, "the_boundary's_plane_is": "no mirror or glide plane", "disturbed_atoms_per_nm2": 34.9, "net_bonds_missing_per_nm2": 6.5, "bonds_cut_in_separation_per_nm2": 45.8, "shortest_distances_A": {"bicrystal": {"Al–Al": 2.65}, "bulk": {"Al–Al": 2.82}}, "roomiest_hole's_radius_A": {"bicrystal": 2.14, "bulk": 2.0}}, "r²SCAN_sites": {"about": "The 12 most disturbed of the boundary's unlike sites, and then the bulk's.", "columns": ["element", "height_over_the_boundary_A", "in_each_repeat", "bonds", "shortest_bond_A", "mean_bond_A", "voronoi_volume_A3"], "rows": [["Al", -1.68, 1, 12, 2.82, 2.86, 16.7], ["Al", 0.8, 1, 12, 2.75, 2.84, 16.2], ["Al", 1.96, 1, 11, 2.75, 2.83, 16.8], ["Al", 0.31, 1, 13, 2.82, 2.95, 17.4], ["Al", -0.82, 1, 11, 2.69, 2.84, 16.8], ["Al", -1.58, 1, 11, 2.72, 2.79, 16.1], ["Al", 0.79, 1, 11, 2.69, 2.81, 16.4], ["Al", -0.33, 1, 11, 2.65, 2.8, 16.1], ["Al", -3.03, 1, 11, 2.65, 2.82, 16.5], ["Al", 3.09, 1, 12, 2.74, 2.82, 15.6], ["Al", -0.38, 1, 11, 2.65, 2.81, 16.4], ["Al", -2.98, 1, 11, 2.65, 2.79, 16.0], ["Al", "bulk", null, 12, 2.82, 2.82, 15.9]]}, "r²SCAN_other_forms": [{"repeat_in_coincidence_cells": 1, "boundary_energy_J_m2": 0.452, "excess_volume_A3_per_A2": 0.18}, {"repeat_in_coincidence_cells": 1, "boundary_energy_J_m2": 0.487, "excess_volume_A3_per_A2": 0.24}], "r²SCAN_structure": {"about": "The relaxed bicrystal, in Cartesian Å. One boundary lies at z = 13.39, and the other at about 0.", "cell": [[2.825, 0.0, 0.0], [0.0, 16.226, 0.0], [0.0, 0.0, 26.787]], "atoms": ["Al 0.71 7.31 0.31", "Al 0.71 14.54 0.75", "Al 2.12 2.92 0.79", "Al 2.12 9.73 0.80", "Al 2.12 5.45 1.96", "Al 2.12 12.41 1.97", "Al 0.71 0.83 2.01", "Al 0.71 10.28 3.09", "Al 2.12 7.93 3.16", "Al 2.12 14.93 3.16", "Al 0.71 3.35 3.21", "Al 0.71 12.80 4.33", "Al 2.12 1.21 4.41", "Al 0.71 5.87 4.46", "Al 2.12 10.65 5.41", "Al 0.71 15.28 5.58", "Al 2.12 3.71 5.63", "Al 0.71 8.34 5.83", "Al 2.12 13.11 6.74", "Al 0.71 1.52 6.83", "Al 2.12 6.20 6.94", "Al 0.71 10.92 7.76", "Al 2.12 15.56 7.99", "Al 0.71 4.01 8.04", "Al 2.12 8.66 8.44", "Al 0.71 13.36 9.18", "Al 2.12 1.81 9.25", "Al 0.71 6.47 9.38", "Al 2.12 11.13 10.17", "Al 0.71 15.86 10.36", "Al 2.12 4.28 10.41", "Al 0.71 8.86 10.99", "Al 2.12 13.61 11.68", "Al 0.71 2.13 11.71", "Al 2.12 6.66 11.81", "Al 0.71 11.15 12.58", "Al 0.71 15.80 13.01", "Al 2.12 4.24 13.06", "Al 2.12 8.92 13.70", "Al 2.12 1.69 14.14", "Al 0.71 13.30 14.18", "Al 0.71 6.50 14.19", "Al 0.71 10.77 15.36", "Al 0.71 3.82 15.36", "Al 2.12 15.39 15.40", "Al 2.12 5.95 16.49", "Al 0.71 8.30 16.55", "Al 0.71 1.30 16.56", "Al 2.12 12.87 16.60", "Al 2.12 3.42 17.72", "Al 0.71 15.02 17.80", "Al 2.12 10.36 17.85", "Al 0.71 5.58 18.80", "Al 2.12 0.95 18.97", "Al 0.71 12.52 19.02", "Al 2.12 7.89 19.23", "Al 0.71 3.11 20.13", "Al 2.12 14.70 20.22", "Al 0.71 10.03 20.33", "Al 2.12 5.31 21.16", "Al 0.71 0.67 21.38", "Al 2.12 12.22 21.43", "Al 0.71 7.57 21.83", "Al 2.12 2.87 22.57", "Al 0.71 14.42 22.64", "Al 2.12 9.76 22.78", "Al 0.71 5.09 23.56", "Al 2.12 0.37 23.76", "Al 0.71 11.95 23.81", "Al 2.12 7.37 24.39", "Al 0.71 2.61 25.07", "Al 2.12 14.10 25.10", "Al 0.71 9.57 25.20", "Al 2.12 5.08 25.97", "Al 2.12 0.43 26.40", "Al 0.71 11.98 26.46"]}, "notes_on_the_results": {"doubts": ["Few or none of the search's random starts led straight to this form, so a lower one may well exist.", "With all its atoms free, the cleaved cell's thin grains or its second boundary changed, and r²SCAN's work of separation was 1.68 J/m². So the half of it around that boundary was held, which can leave the work a few per cent high.", "On the final mesh the cleaved cell has a force of 0.4 eV/Å left, counting its held atoms.", "The grains are distorted even in their middles (an atom's neighbours lie up to 0.34 Å from their places), so the two boundaries interact. ", "Its other forms may differ from it only in their grains' thickness."]}, "run_times": ["search for the boundary's low forms, on the learned potential NEP89 (in LAMMPS) and the learned potential PET-MAD, 4 runs: 835 to 1,140 s each on 16 vCPUs (AMD EPYC, Intel Xeon).", "r²SCAN relaxation of the bulk, in our DFT code (1 atoms): 8 s on 16 vCPUs (AMD EPYC).", "r²SCAN relaxation of one form of the boundary, with single points of it and of the perfect crystal, in our DFT code, 4 runs (39 to 78 atoms): 270 to 760 s each on 16 vCPUs (AMD EPYC, Intel Xeon 6975P-C).", "r²SCAN single points of the bicrystal and the perfect crystal, in our DFT code, 3 runs (39 to 78 atoms): 412 to 573 s each on 16 vCPUs (Intel Xeon).", "search for the weakest cut, on the learned potential PET-MAD, 2 runs (76 atoms): 65 to 78 s each on 16 vCPUs (AMD EPYC, Intel Xeon).", "r²SCAN relaxation and single point of the cleaved cell, in our DFT code, 5 runs (41 to 76 atoms): 116 to 430 s each on 16 vCPUs (AMD EPYC 9755, Intel Xeon).", "PBEsol relaxation of the bulk, in our DFT code (1 atoms): 8 s on 16 vCPUs (AMD EPYC).", "PBEsol single points of the bicrystal and the perfect crystal, in our DFT code (39 atoms): 147 s on 16 vCPUs (AMD EPYC).", "PBEsol single point of the cleaved cell, in our DFT code (76 atoms): 137 s on 16 vCPUs (Intel Xeon).", "RPBE relaxation of the bulk, in our DFT code (1 atoms): 9 s on 16 vCPUs (AMD EPYC).", "RPBE single points of the bicrystal and the perfect crystal, in our DFT code (39 atoms): 276 s on 16 vCPUs (Intel Xeon).", "RPBE single point of the cleaved cell, in our DFT code (76 atoms): 160 s on 16 vCPUs (Intel Xeon 6975P-C).", "search for the perfect crystal's weakest flat cut, on the learned potential PET-MAD (41 atoms): 26 s on 8 vCPUs (AMD EPYC)."]}